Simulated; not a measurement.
{"formula": "ZrSiO4", "space_group": "I4_1/amd", "property": "a dopant's or impurity's charge states, levels and formation energy", "of": {"defect": "interstitial K"}, "series": ["Guests between the atoms in ZrSiO4 (I4_1/amd)", "K between the atoms in different crystals"], "results": {"r²SCAN": {"method": {"name": "r²SCAN supercell at one k-point, searched from several starting structures in PBEsol, corrected for its size, and set against HSE06's band edges, with the energies of the states that are stable or nearly so from a larger supercell of 252 atoms", "program": "VASP 6.6.1 for the supercells and the alignment of the band edges, and our DFT code for the host's permittivities, gap in HSE06 and competing phases, with our own scripts for the search, the relaxations and the size correction", "known_error": "As it's run here, against 10 measured levels of interstitials (all in Si or Ge), this method was 0.08 eV off on average, or 7% of the gap (18% at worst), where guessing mid-gap is 27% off. Any that it didn't find in the gap (2) count as at its edge. That passed our mark. The tests of the method as it's run here weren't blind: the calculation, and our rules for which values count, were refined after results on those cases had been seen, though nothing was fitted to them. Formation energies were checked only for 8 interstitial 3d metals in Si, and were 0.43 eV (16%) from measured ones on average, and mostly too low.", "formation_energies": "They are VASP's, all lowered by 0.02 eV, which is our DFT code's difference from it on single points at a charge of +1, each with its own elements. That is because VASP's PAW files here are lighter."}, "values": {"host_band_gap_in_HSE06_eV": 6.45, "stable_charges": [1, 0], "further_charges_may_be_stable": true, "transition_levels": [{"charges": "+1/0", "above_valence_band_eV": 5.15, "below_conduction_band_eV": 1.3}], "formation_energy_with_fermi_level_at_valence_band_top_eV": {"+1": 2.3, "0": 7.45}, "formation_energy_with_fermi_level_in_mid_gap_eV": 5.53, "growth_for_these_energies": {"favours_the_defect": "most", "chemical_potentials_from_elements_at_0_K_eV": {"K": -1.08}, "in_equilibrium_with": ["solid ZrSi from the Materials Project", "solid K₂ZrSi₂O₇ from the Materials Project", "solid ZrO₂ from the Materials Project"]}, "unpaired_electrons": {"+1": 0, "0": 1}, "capture_of_a_carrier": {"charge_before": 0, "captures": "hole", "zero_phonon_line_eV": 5.15, "relaxation_energy_eV": 0.52, "mean_phonon_energy_meV": 89, "huang_rhys_factor": 5.9, "classical_barrier_to_nonradiative_capture_eV": 10.29, "emission_peak_if_radiative_eV": 4.63, "emission_width_at_300_K_eV": 0.52}}, "bader_charges": {"method": "Bader's partition of r²SCAN's density in our DFT code, on VASP's structures and spins, in units of e. They are usually much smaller than formal charges.", "by_the_cell's_charge": {"+1": {"guest": 0.71, "nearest_neighbours": [{"element": "Zr", "count": 1, "mean_charge": 2.73, "in_the_perfect_crystal": 2.77}, {"element": "Si", "count": 1, "mean_charge": 3.3, "in_the_perfect_crystal": 3.32}, {"element": "O", "count": 6, "mean_charge": -1.53, "in_the_perfect_crystal": -1.52}]}, "0": {"guest": 0.63, "nearest_neighbours": [{"element": "Zr", "count": 1, "mean_charge": 2.59, "in_the_perfect_crystal": 2.77}, {"element": "Si", "count": 1, "mean_charge": 3.3, "in_the_perfect_crystal": 3.32}, {"element": "O", "count": 6, "mean_charge": -1.54, "in_the_perfect_crystal": -1.52}]}, "−1": {"guest": 0.74, "nearest_neighbours": [{"element": "O", "count": 4, "mean_charge": -1.45, "in_the_perfect_crystal": -1.52}]}}}, "second_code": {"method": "Our DFT code repeated the stable states in r²SCAN as single points on VASP's structures and spins, with its own PAW files and its own energies of the elements. It then searched each for a lower electronic state, with the spin free and the atoms held. The structures, the band edges, any change in a larger supercell and any hydrogen-like estimate are taken from the first calculation, so those aren't checked.", "levels_above_valence_band": {"(+1/0)": {"VASP_eV": 5.15, "dft_eV": 5.15, "difference_as_percent_of_the_gap": 0.0}}, "formation_energy_from_the_elements_in_mid_gap": {"VASP_eV": 4.47, "dft_eV": 4.45, "difference_as_percent": -0.4}, "search_by_charge": {"+1": "It found no state more than 0.05 eV lower.", "0": "It found no state more than 0.05 eV lower.", "−1": "It found no state more than 0.05 eV lower."}}, "g0w0": {"method": "Our DFT code ran G₀W₀ from r²SCAN, without spin–orbit coupling, on the host's own cell, with a k-mesh of 3×3×3, and on the defect's closed shells, with the supercell's 96 sites and one k-point. A closed shell's quasiparticle gives the level with the atoms held, and our own code corrects that for the cell's size, taking its charge as a point. VASP's energy of the relaxation that follows is added where an electron leaves, and subtracted where one arrives. A level that takes several electrons at once is the mean of its steps. These levels weren't converged in the cell's size or checked against measurements, and a d or f level can depend strongly on the functional from which G₀W₀ starts.", "host's_gap_eV": 7.19, "levels": {"(+1/0)": {"r²SCAN's_level_as_percent_of_HSE06's_gap": 80, "G₀W₀'s_level_above_its_valence_band_eV": 5.72, "as_percent_of_its_gap": 80, "steps": [{"from_charge": 1, "to_charge": 0, "G₀W₀'s_level_with_the_atoms_held_eV": 6.25, "r²SCAN's_relaxation_energy_eV": 0.52, "change_in_a_larger_supercell_eV": -0.01}]}}}}, "HSE06": {"method": {"name": "HSE06 supercell at one k-point, with the atoms relaxed from where r²SCAN left them after a search in PBEsol, and corrected for its size, with r²SCAN's changes of energy in a larger supercell of 252 atoms", "program": "Our DFT code, after the semilocal runs in VASP 6.6.1, with our own scripts for the search, the relaxations and the size correction", "known_error": "As it's run here, against 9 measured levels of interstitials (all in Si or Ge), this method was 0.13 eV off on average, or 12% of the gap (28% at worst), where guessing mid-gap is 26% off. Any that it didn't find in the gap (2) count as at its edge. That missed our pass mark, since it lacked over a fifth of the levels. It gave no value for 1 more. The tests of the method as it's run here weren't blind: the calculation, and our rules for which values count, were refined after results on those cases had been seen, though nothing was fitted to them."}, "values": {"host_band_gap_eV": 6.46, "stable_charges": null, "transition_levels": null}}, "DD-RSH-CAM": {"method": {"name": "DD-RSH-CAM supercell at one k-point, with the atoms relaxed from where r²SCAN left them after a search in PBEsol, and corrected for its size, with r²SCAN's changes of energy in a larger supercell of 252 atoms", "program": "Our DFT code, after the semilocal runs in VASP 6.6.1, with our own scripts for the search, the relaxations and the size correction", "known_error": "As it's run here, against 9 measured levels of interstitials (all in Si or Ge), this method was 0.23 eV off on average, or 20% of the gap (54% at worst), and mostly too high, where guessing mid-gap is 26% off. Any that it didn't find in the gap (2) count as at its edge. That missed our pass mark, since it lacked over a fifth of the levels. It gave no value for 1 more. The tests of the method as it's run here weren't blind: the calculation, and our rules for which values count, were refined after results on those cases had been seen, though nothing was fitted to them."}, "values": {"host_band_gap_eV": 8.0, "stable_charges": [1, 0], "further_charges_may_be_stable": true, "transition_levels": [{"charges": "+1/0", "above_valence_band_eV": 6.32, "below_conduction_band_eV": 1.68}], "capture_of_a_carrier": {"charge_before": 0, "captures": "hole", "zero_phonon_line_eV": 6.32, "relaxation_energy_eV": 0.82, "mean_phonon_energy_meV": 92, "huang_rhys_factor": 8.9, "classical_barrier_to_nonradiative_capture_eV": 9.26, "emission_peak_if_radiative_eV": 5.5, "emission_width_at_300_K_eV": 0.66}}}}, "agreement": "The functionals r²SCAN and DD-RSH-CAM agree that this defect can turn positive (a donor level), and that it is stable at a charge of +1 and 0. A level counts here however deep it is, and needn't dope the crystal. Further charges may be stable in each. The defect has no settled list of charges in HSE06. The one level that can be compared is (+1/0): r²SCAN and DD-RSH-CAM put it 80% and 79% of the way up their gaps, and differ by 1% of the gap. Levels that aren't settled in HSE06 are left out of this comparison, and may differ more. These results aren't independent: the hybrids start from r²SCAN's structures and spins, or from each other's, and try no other charge, and r²SCAN takes HSE06's band edges.", "formation_energy_from_the_elements_in_mid_gap": {"about": "The guest comes from its element at 0 K, and any atom that it replaces returns to its own, so no compound limits their chemical potentials. The Fermi level is in the middle of HSE06's gap, and each method has its own lowest charge there. The elements have r²SCAN's structures and magnetic orders in each method, but for weak moments and moves worth under 0.05 eV, and any change that r²SCAN found in a larger supercell is added in each. Unless it's noted otherwise, the r²SCAN and rev-vdW-DF2 values are VASP's, shifted by our DFT code's difference from it on single points in r²SCAN. The HSE06 value comes from the same code and supercells as its levels, with no dispersion forces. The rev-vdW-DF2 value comes from single points in VASP on r²SCAN's structures and spins, at each charge within 0.5 eV of the lowest in r²SCAN. HSE06's and rev-vdW-DF2's formation energies haven't been checked against measurements.", "r²SCAN": {"program": "VASP, shifted towards our DFT code", "charge": 1, "energy_eV": 4.45}, "HSE06": {"no_value": "It isn't settled in this method."}, "rev-vdW-DF2": {"program": "VASP, shifted towards our DFT code", "charge": 1, "energy_eV": 4.31}, "agreement": {"on_the_sign": "they agree", "spread_eV": 0.14, "spread_as_percent_of_the_mean_size": 3}}, "explaining_quantities": {"about": "These are for the first supercell, and the charges that came out stable, except those whose energy is only an estimate. Each functional relaxes from the last one's structure, and stops once it's predicted to gain under 8 meV more (16 in r²SCAN, after its first step), so distances may be a few hundredths of an Å off its own minimum, or still the last one's. One k-point can split bonds that should be equal, by as much as 6% for a soft centre in a narrow gap, and so a splitting of that size doesn't show a real distortion. A guest's move off its site may be false too. Orbitals are Kohn–Sham ones at the supercell's one k-point, which misses the band edges, and count from that functional's own valence-band top with no correction for the cell's charge, so they aren't transition levels. The nearest atoms needn't all be bonded.", "host_band_edges_on_r²SCAN's_structure_with_the_mean_potentials_aligned": {"r²SCAN": {"valence_band_top_eV": 0.0, "conduction_band_bottom_eV": 5.23}, "HSE06": {"valence_band_top_eV": -0.82, "conduction_band_bottom_eV": 5.63}}, "host_static_permittivity_in_r²SCAN_principal_values": [11.9, 12.6, 12.6], "r²SCAN": {"moments_and_shares": "within VASP's atomic spheres", "by_charge": {"+1": {"nearest_atoms_Å": {"O": [2.23, 2.24, 2.25, 2.25, 2.52, 2.54], "Si": [2.59], "Zr": [2.64]}, "largest_move_of_a_host_atom_Å": 0.46, "the_cell's_moment_μB": 0, "highest_filled_orbital": {"eV": -0.06, "percent_on_the_guest": 1}, "lowest_empty_orbital": {"eV": 4.54, "percent_on_the_guest": 12}}, "0": {"nearest_atoms_Å": {"O": [2.26, 2.26, 2.27, 2.27, 2.54, 2.55], "Si": [2.59], "Zr": [2.63]}, "largest_move_of_a_host_atom_Å": 0.48, "the_cell's_moment_μB": 1, "moment_on_the_guest_μB": 0.12, "highest_filled_orbital": {"eV": 4.41, "percent_on_the_guest": 14}, "lowest_empty_orbital": {"eV": 5.06, "percent_on_the_guest": 1}}, "-1": {"is_settled": false, "nearest_atoms_Å": {"O": [2.21, 2.24, 2.35, 2.4], "Si": [2.73]}, "largest_move_of_a_host_atom_Å": 1.26, "the_cell's_moment_μB": 0, "highest_filled_orbital": {"eV": 2.67, "percent_on_the_guest": 0}, "lowest_empty_orbital": {"eV": 4.93, "percent_on_the_guest": 4}}}}, "HSE06": {"moments_and_shares": "Hirshfeld's and Voronoi's, in our DFT code", "by_charge": {"+1": {"is_settled": false, "nearest_atoms_Å": {"O": [2.24, 2.24, 2.24, 2.24, 2.54, 2.54], "Si": [2.58], "Zr": [2.66]}, "largest_move_of_a_host_atom_Å": 0.45, "the_cell's_moment_μB": 0, "highest_filled_orbital": {"eV": -0.06, "percent_on_the_guest": 0}, "lowest_empty_orbital": {"eV": 5.78, "percent_on_the_guest": 9}}, "-1": {"is_settled": false, "nearest_atoms_Å": {"O": [2.19, 2.22, 2.34, 2.4], "Si": [2.73]}, "largest_move_of_a_host_atom_Å": 1.27, "the_cell's_moment_μB": 0, "highest_filled_orbital": {"eV": 2.99, "percent_on_the_guest": 0}, "lowest_empty_orbital": {"eV": 6.16, "percent_on_the_guest": 3}}}}, "DD-RSH-CAM": {"moments_and_shares": "Hirshfeld's and Voronoi's, in our DFT code", "by_charge": {"+1": {"nearest_atoms_Å": {"O": [2.22, 2.22, 2.24, 2.24, 2.54, 2.55], "Si": [2.59], "Zr": [2.66]}, "largest_move_of_a_host_atom_Å": 0.43, "the_cell's_moment_μB": 0, "highest_filled_orbital": {"eV": -0.07, "percent_on_the_guest": 0}, "lowest_empty_orbital": {"eV": 7.31, "percent_on_the_guest": 8}}, "0": {"nearest_atoms_Å": {"O": [2.24, 2.24, 2.25, 2.26, 2.56, 2.57], "Si": [2.59], "Zr": [2.66]}, "largest_move_of_a_host_atom_Å": 0.46, "the_cell's_moment_μB": 1, "moment_on_the_guest_μB": 0.08, "highest_filled_orbital": {"eV": 5.45, "percent_on_the_guest": 8}, "lowest_empty_orbital": {"eV": 7.65, "percent_on_the_guest": 6}}, "-1": {"is_settled": false, "nearest_atoms_Å": {"O": [2.19, 2.22, 2.33, 2.39], "Si": [2.73]}, "largest_move_of_a_host_atom_Å": 1.27, "the_cell's_moment_μB": 0, "highest_filled_orbital": {"eV": 3.45, "percent_on_the_guest": 0}, "lowest_empty_orbital": {"eV": 7.67, "percent_on_the_guest": 3}}}}}, "structure": {"host": {"relaxed_in": "r²SCAN", "relaxed_by": "our DFT code", "origin_choice": 2, "cell": {"a": 6.623, "c": 5.988}, "sites": [["Zr", "4a", 0, 0.75, 0.125], ["Si", "4b", 0, 0.25, 0.375], ["O", "16h", 0, 0.066, 0.1958]], "starting_structure": "a measured one from the Crystallography Open Database"}, "defect_in_r²SCAN": {"supercell_vectors_Å": [[6.623, -6.623, 5.988], [6.623, 6.623, 5.988], [-6.623, -6.623, 5.988]], "the_16_nearest_atoms_from_the_guest_by_charge_Å": {"+1": [["O", 2.14, 0.44, -0.45], ["O", -0.44, -2.14, 0.48], ["O", -1.92, 0.54, -1.03], ["O", -0.54, 1.92, 1.05], ["O", 0.48, -1.65, -1.85], ["O", 1.65, -0.48, 1.87], ["Si", -1.83, 1.84, 0.01], ["Zr", 1.86, -1.86, 0.01], ["Si", 1.83, 1.65, -1.49], ["Si", -1.65, -1.83, 1.52], ["O", 0.48, 1.54, -2.41], ["Zr", -1.71, -1.81, -1.52], ["O", -1.54, -0.48, 2.44], ["Zr", 1.81, 1.71, 1.54], ["O", -2.85, -1.73, 0.42], ["O", 1.73, 2.85, -0.4]], "0": [["O", -2.17, 0.41, 0.46], ["O", 0.42, -2.16, -0.49], ["O", 1.95, 0.54, 1.03], ["O", 0.56, 1.93, -1.07], ["O", -0.5, -1.67, 1.84], ["O", -1.65, -0.51, -1.88], ["Si", 1.84, 1.82, -0.02], ["Zr", -1.85, -1.87, -0.02], ["Si", -1.84, 1.62, 1.49], ["Zr", 1.68, -1.79, 1.49], ["Zr", -1.77, 1.67, -1.53], ["O", -0.48, 1.51, 2.41], ["Si", 1.63, -1.84, -1.52], ["O", 1.53, -0.49, -2.45], ["O", -1.73, 2.83, 0.41], ["O", 2.84, -1.75, -0.45]], "-1, not settled": [["O", -0.18, 1.63, 1.48], ["O", 1.79, -0.17, -1.34], ["O", -2.3, -0.13, -0.46], ["O", 0.07, -2.37, 0.37], ["Si", 2.41, 1.17, -0.51], ["O", -0.87, 1.02, -2.5], ["O", 1.32, 2.24, -1.16], ["O", 2.42, 1.02, 1.11], ["Si", -2.17, 1.11, -1.5], ["O", 1.16, -0.99, 2.46], ["O", -2.01, -0.97, 1.88], ["Zr", -2.11, 1.2, 1.65], ["O", -0.8, -2.14, -1.91], ["Si", 1.27, -2.27, 1.47], ["Zr", -2.11, -2.25, -0.01], ["Zr", 1.35, -2.29, -1.58]]}}}, "notes": {"on all the methods": ["Charges from +1 to −1 were calculated, in a supercell of 96 atoms whose images lie 11.1 Å apart. There, at one mean-value k-point, away from Γ, VASP relaxed 46 defect structures with PBEsol, and then, with r²SCAN, the best at each charge that the defect held. A relaxation stops, often at its first step in the second functional, once it is predicted to gain under 4 meV more in the first or 8 meV in the second (16 after its first step), and that gain is counted. One that runs out of steps may have up to 50 meV left. The size correction (after Kumagai and Oba) uses a static permittivity of 11.9 to 12.6 by axis. Of the structures in PBEsol, 28 began from random places, at charges of +1, 0 and −1. Where PBEsol left other forms near the best there, the lowest few were relaxed in r²SCAN too. Last, two in PBEsol began from the best structure of a nearby charge. That stage, with its finds carried to nearby charges, lowered the first supercell's own state by 0.70 eV at −1.", "Only its likeliest places and some random ones were calculated, so a lower one may have been missed.", "A guest that takes a host atom's site, and leaves that atom between the others, can count as this defect too, but the search often misses such forms. The values aren't compared with those of the two as separate defects, which may cost less.", "Only the nearest neighbours are listed, so longer bonds may be left out.", "Every value leaves out spin–orbit coupling, which in r²SCAN hardly changes the host's gap.", "The host was relaxed with its symmetry kept. On a coarser k-mesh that both codes took, VASP's gap with the supercell's PAW files differs from our DFT code's in HSE06 by +0.007 eV (+0.1%), and in DD-RSH-CAM by +0.024 eV (+0.3%).", "DD-RSH-CAM's share of exact exchange comes from the electronic permittivity in r²SCAN, and wasn't made self-consistent. Fitted to the screening in the random-phase approximation on r²SCAN's bands, its inverse range is 1.47 Å⁻¹.", "The search can still miss a lower structure. In 91 settled defects of a random sample, twelve further random starting structures at each charge that they held lowered the least energy at some Fermi level by over 0.1 eV in 11, in r²SCAN's first supercell. The median of those falls was 0.4 eV (17% of the gap), and the largest 1.9 eV. Counting unstable charges too, 27 of 424 states fell by over 0.1 eV. This record's values include no such further random structures.", "To scale any error here, 0.1 eV is 1.6% of this crystal's gap in HSE06. The tests and other runs of ours that the methods' notes cite mostly used earlier builds of the programs."], "on r²SCAN": ["Aligned by the mean electrostatic potential, HSE06's valence-band top lies 0.82 eV below r²SCAN's, and its conduction-band bottom 0.40 eV above r²SCAN's, whose gap is 5.23 eV with the supercell's settings. Unless it is said below, a deep level stays put while those edges move, so its depth changes by that edge's shift.", "With r²SCAN, VASP also relaxed the states that are stable or nearly so in a larger supercell, of 252 atoms whose images lie 14.5 Å apart, and corrected them likewise. That changed their energies by −0.12 eV at +1, −0.13 eV at 0 and −0.10 eV at −1. The results include those changes, while the structures and the relaxation that follows a capture are the first cell's. Any other charge takes the change of the nearest one that was repeated. Counting from the valence-band top, the first cell alone gave (+1/0) at 5.16 eV; (0/−1) at 5.29 eV. Not all of that is settled. A still larger cell might move the formation energy by up to as much again, either way.", "At a charge of +1, it has 6 O at 2.23 to 2.54 Å, 1 Si at 2.59 Å and 1 Zr at 2.64 Å. At a charge of 0, with one unpaired electron and 92% of the atoms' spin on three Zr and one K, it has 6 O at 2.26 to 2.55 Å, 1 Si at 2.59 Å and 1 Zr at 2.63 Å. At a charge of −1, it has 4 O at 2.21 to 2.40 Å, and one Si atom has moved 1.3 Å away from it.", "From its element at 0 K, whatever else that would form, it costs 1.08 eV less.", "At a charge of 0 the defect can capture a hole from the valence-band top, which frees 5.15 eV. The atoms then move, by 1.0 amu^½ Å in mass-weighted distance, and give 0.52 eV to phonons, so the emission peaks at 4.63 eV. Of that relaxation, 0.32 eV is the correction for the cell's size, mostly for the ions' polarisation beyond it. The motion and its forces are only those within the cell. By the forces that set off that motion, the phonons' mean energy is 89 meV, and so the Huang–Rhys factor is 5.9. That makes the band 0.51 eV wide at half its height in the cold, and 0.52 eV at 300 K. The two states' parabolas cross 10.3 eV up, which is the classical barrier to capture without light. Any error in HSE06's gap passes into these energies. Stiff modes rule the phonons' mean energy, so the Huang–Rhys factor is a lower bound. The hole is taken from its band's edge, though by this method it first traps itself in this crystal, by 0.32 eV, which would lower the zero-phonon line by as much. In our tests of an earlier version of this method in GaN, emission peaks were 0.15 to 0.9 eV too low, or 4 to 26% of its gap.", "At a charge of −1 the defect has more electrons than its kind usually holds. The extra electrons may be trapped on the host's atoms beside it, and no run shows whether they would be lower if trapped far away. The search stops at a charge of −1, though the defect may have room for more electrons. So a level may be missing, and the formation energy too high where the Fermi level is high.", "A charge more negative than 0 would be unusual for this defect, and isn't counted. Whether a charge more negative than 0 is stable isn't known, since that turns on an energy that this method can't give.", "These numbers aren't settled, and are only for information. With the Fermi level at the valence-band top, the formation energy came out at 12.78 eV at a charge of −1. Counted from the valence-band top, the runs put the level (0/−1) at 5.33 eV.", "O₂ is taken as no richer than at 1000 K and 1 bar, and all else is at 0 K.", "HSE06 often makes so wide a gap too narrow, by a few tenths of an eV or, in the widest, by over 2 eV, so levels may lie further from one edge or both than is given, and one just inside the true gap may be missed. The edges' error also passes into the formation energies of charged states, and of those with a shallow or localised carrier.", "The chemical potentials rest on energies at 0 K in r²SCAN, by our DFT code, of the elements, the host and any competing phases, each relaxed within its symmetry and searched for lower magnetic states in small cells. Those phases were picked from lists of known and predicted crystals by earlier calculations and learned potentials' estimates, so one may have been missed. Unmeasured cells that seem to be only the host with a little of the guest weren't counted.", "Between the charges +1 and 0 this K's Bader charge changes by only 0.08 e, so the carriers that make that difference probably lie mostly on the host's atoms."], "on HSE06": ["Our DFT code then relaxed the perfect cell and three of the defect's structures in HSE06, on the same lattice. The perfect cell's atoms moved by up to 0.01 Å, which gained 0.01 eV, and the defect's structures were given the same moves beforehand. The valence-band top and the gap of 6.46 eV are HSE06's by our DFT code for the crystal's own cell, whose atoms were relaxed likewise, but on a k-mesh and with its symmetry kept. That widened the gap by 0.01 eV.", "The study in r²SCAN has these doubts. A charge more negative than 0 would be unusual for this defect, and isn't counted. Whether a charge more negative than 0 is stable isn't known, since that turns on an energy that this method can't give. The hybrid started only from its structures, so a level beside a charge of −1 isn't settled here either.", "At each structure's end our DFT code searched for a lower electronic state, with the net spin free. The atoms were held in that search, so it can miss a state that is lower only once they have moved. For the states that count it found none more than 0.03 eV lower.", "With r²SCAN, VASP also relaxed the states that are stable or nearly so in a larger supercell, of 252 atoms whose images lie 14.5 Å apart, and corrected them likewise. That changed their energies by −0.12 eV at +1, −0.13 eV at 0 and −0.10 eV at −1. HSE06 wasn't run in that cell, and its energies at those charges are given the same changes. Any other charge takes the change of the nearest one that was repeated.", "As the Fermi level rises through the gap, the defect's charge seems to go from +1 to −1. (+1/−1) isn't settled, and came out 5.25 eV above the valence-band top and 1.21 eV below the conduction-band bottom. It takes more than one electron at once, but there the charge 0 lies 0.07 eV higher, so near that a negative U isn't shown.", "Counting from the valence-band top, the study from r²SCAN's energies, in HSE06's gap of 6.45 eV on r²SCAN's structure, has (+1/0) at 5.15 eV; (0/−1) at 5.33 eV. Not all of that study's levels are settled.", "At a charge of +1, it has 6 O at 2.24 to 2.54 Å, 1 Si at 2.58 Å and 1 Zr at 2.66 Å. At a charge of −1, it has 4 O at 2.19 to 2.40 Å, and one Si atom has moved 1.3 Å away from it.", "The defect's own relaxation in HSE06 gained 0.01 eV at +1, 0.01 eV at 0 and 0.03 eV at −1.", "The following capture's numbers are only for information, and aren't settled, since one of its two states isn't counted as stable. At a charge of −1 the defect can capture a hole from the valence-band top, which frees 5.18 eV. The atoms then move, by 9.2 amu^½ Å in mass-weighted distance, and give 2.32 eV to phonons, so the emission peaks at 2.86 eV. Of that relaxation, 0.28 eV is the correction for the cell's size, mostly for the ions' polarisation beyond it. The motion and its forces are only those within the cell. Any error in HSE06's gap passes into these energies. So this capture's relaxation probably includes a step from one well to another, which one pair of parabolas doesn't describe, and no phonon energy, Huang–Rhys factor, barrier or width is given. This capture is at the level (0/−1), 5.18 eV above the valence-band top and 1.28 eV below the conduction-band bottom. That isn't among the levels above, since the state at a charge of 0 misses being stable by 0.07 eV where it comes nearest. In that state, with one unpaired electron and 71% of the atoms' spin on three Zr, it has 6 O at 2.26 to 2.56 Å, 1 Si at 2.57 Å and 1 Zr at 2.65 Å.", "At a charge of −1 the defect has more electrons than its kind usually holds. The extra electrons may be trapped on the host's atoms beside it, and no run shows whether they would be lower if trapped far away. The search stops at a charge of −1, though the defect may have room for more electrons. So a level may be missing where the Fermi level is high.", "HSE06 often makes so wide a gap too narrow, by a few tenths of an eV or, in the widest, by over 2 eV, so levels may lie further from one edge or both than is given, and one just inside the true gap may be missed."], "on DD-RSH-CAM": ["Our DFT code then relaxed the perfect cell and three of the defect's structures in DD-RSH-CAM, on the same lattice. The perfect cell's atoms moved by up to 0.01 Å, which gained 0.12 eV, and the defect's structures were given the same moves beforehand. The valence-band top and the gap of 8.00 eV are DD-RSH-CAM's by our DFT code for the crystal's own cell, whose atoms were relaxed likewise, but on a k-mesh and with its symmetry kept. That narrowed the gap by 0.01 eV. DD-RSH-CAM's share of exact exchange falls from 100% at short range to 26% at long range, which is the inverse of the crystal's electronic permittivity, and is half way between at 0.3 Å. Where a band edge is made of d levels whose shell isn't full, DD-RSH-CAM's gap can be far too wide: by 1 to 3 eV in the monoxides from MnO to NiO (Liu et al., 2020, J. Phys.: Condens. Matter 32, 015502). In our tests it is 0.7 eV too wide in TiO₂, whose shell is empty, and in LiCoO₂, whose cobalt has no moment, it is 6.5 eV where HSE06 gives 4.2.", "The study in r²SCAN has these doubts. A charge more negative than 0 would be unusual for this defect, and isn't counted. Whether a charge more negative than 0 is stable isn't known, since that turns on an energy that this method can't give. The hybrid started only from its structures, so a level beside a charge of −1 isn't settled here either.", "At each structure's end our DFT code searched for a lower electronic state, with the net spin free. The atoms were held in that search, so it can miss a state that is lower only once they have moved. For the states that count it found none more than 0.03 eV lower.", "With r²SCAN, VASP also relaxed the states that are stable or nearly so in a larger supercell, of 252 atoms whose images lie 14.5 Å apart, and corrected them likewise. That changed their energies by −0.12 eV at +1, −0.13 eV at 0 and −0.10 eV at −1. DD-RSH-CAM wasn't run in that cell, and its energies at those charges are given the same changes. Any other charge takes the change of the nearest one that was repeated.", "As the Fermi level rises through the gap, the defect's charge seems to go from +1 to 0, then −1. (+1/0) lies 6.32 eV above the valence-band top and 1.68 eV below the conduction-band bottom. (0/−1) isn't settled, and came out 6.41 eV above the valence-band top and 1.59 eV below the conduction-band bottom.", "Counting from the valence-band top, the study from r²SCAN's energies, in HSE06's gap of 6.4 eV, has (+1/0) at 5.15 eV; (0/−1) at 5.33 eV. That puts (+1/0) 1.30 eV and (0/−1) 1.12 eV below HSE06's conduction-band bottom. Not all of that study's levels are settled.", "At a charge of +1, it has 6 O at 2.22 to 2.55 Å, 1 Si at 2.59 Å and 1 Zr at 2.66 Å. At a charge of 0, with one unpaired electron and 69% of the atoms' spin on one Zr, it has 6 O at 2.24 to 2.57 Å, 1 Si at 2.59 Å and 1 Zr at 2.66 Å. At a charge of −1, it has 4 O at 2.19 to 2.39 Å, and one Si atom has moved 1.3 Å away from it.", "The defect's own relaxation in DD-RSH-CAM gained 0.05 eV at +1, 0.16 eV at 0 and 0.10 eV at −1.", "At a charge of 0 the defect can capture a hole from the valence-band top, which frees 6.32 eV. The atoms then move, by 1.2 amu^½ Å in mass-weighted distance, and give 0.82 eV to phonons, so the emission peaks at 5.50 eV. Of that relaxation, 0.32 eV is the correction for the cell's size, mostly for the ions' polarisation beyond it. The motion and its forces are only those within the cell. By the forces that set off that motion, the phonons' mean energy is 92 meV, and so the Huang–Rhys factor is 8.9. That makes the band 0.64 eV wide at half its height in the cold, and 0.66 eV at 300 K. The two states' parabolas cross 9.3 eV up, which is the classical barrier to capture without light. Any error in DD-RSH-CAM's gap passes into these energies. Stiff modes rule the phonons' mean energy, so the Huang–Rhys factor is a lower bound. This hybrid's light, as it's calculated here, wasn't checked against measurement.", "At a charge of −1 the defect has more electrons than its kind usually holds. The extra electrons may be trapped on the host's atoms beside it, and no run shows whether they would be lower if trapped far away. The search stops at a charge of −1, though the defect may have room for more electrons. So a level may be missing where the Fermi level is high."]}, "run_times": ["HSE06 single point, with a search for lower states, in our DFT code, 2 runs (96 to 97 atoms): 385 to 783 s each on 8 vCPUs (AMD EPYC, Intel Xeon).", "HSE06 relaxation, with a search for lower states, in our DFT code, 5 runs (96 to 97 atoms): 219 to 1,609 s each on 8 vCPUs (AMD EPYC, Intel Xeon).", "HSE06 band edges of the host in our DFT code (12 atoms): 14 s on 16 vCPUs (AMD EPYC).", "HSE06 relaxation of the host's own cell in our DFT code (12 atoms): 37 s on 8 vCPUs (Intel Xeon).", "HSE06 band edges of the host in our DFT code (12 atoms): 145 s on 8 vCPUs (Intel Xeon).", "DD-RSH-CAM single point, with a search for lower states, in our DFT code, 2 runs (96 to 97 atoms): 303 to 680 s each on 8 vCPUs (AMD EPYC).", "DD-RSH-CAM relaxation, with a search for lower states, in our DFT code, 5 runs (96 to 97 atoms): 500 to 5,533 s each on 8 vCPUs (AMD EPYC, Intel Xeon).", "DD-RSH-CAM band edges of the host in our DFT code (12 atoms): 18 s on 16 vCPUs (AMD EPYC).", "DD-RSH-CAM relaxation of the host's own cell in our DFT code (12 atoms): 68 s on 8 vCPUs (AMD EPYC).", "DD-RSH-CAM band edges of the host in our DFT code (12 atoms): 216 s on 8 vCPUs (Intel Xeon).", "HSE06 single point of a reference in our DFT code (1 atoms): 16 s on 8 vCPUs (AMD EPYC).", "r²SCAN single point, with a search for lower states, in our DFT code, 4 runs (96 to 97 atoms): 43 to 146 s each on 8 vCPUs (AMD EPYC, Intel Xeon).", "r²SCAN single point of a reference in our DFT code (1 atoms): 4 s on 8 vCPUs (AMD EPYC).", "G₀W₀ of the host in our DFT code (12 atoms): 8 s on 16 vCPUs (AMD EPYC).", "G₀W₀ of a doped supercell in our DFT code, 2 runs (97 atoms): 161 to 264 s each on 16 vCPUs (AMD EPYC, Intel Xeon)."]}